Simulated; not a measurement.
{"formula": "SrIrIn3", "space_group": "P2_1/m", "property": "optical response and colour of a metal", "method": {"name": "r²SCAN", "program": "dft", "known_error": "In our tests on 21 metals, its reflectance near 633 nm missed the measured one by 4 percentage points in the median, but by 19 to 28 in copper, TiN and AuAl₂, and in an earlier test by 38 in VN."}, "notes": ["The spectrum is that of independent particles, without local fields or spin–orbit coupling. The free electrons' damping isn't calculated, but taken as 0.1 eV. The transitions between bands are smeared by 0.1 eV, and their lifetimes, which would smooth peaks and dips, are left out.", "A reflectance is a flat surface's at normal incidence, and the colour is that of its mirror reflection in daylight. They and ε are means over polarisations. The film is free-standing and has that mean ε, and the sunlight is AM1.5G. The sphere is far smaller than the wavelength, and a value for a range is a mean over photon energy.", "The lowest plasmon is taken as the first energy at which ε₁ rises through zero with an ε₂ under 2, or under 5 if that zero is sharp. The strongest peak of energy loss can lie far higher. Over 8 eV ε₁ often grazes zero, so the plasmon can be many eV wide, and another zero could have counted. Its energy hasn't been tested against measurement."], "structure": {"cell": {"a": 7.495, "b": 4.492, "c": 7.68, "beta": 105.74}, "sites": [["Sr", "2e", 0.206, 0.25, 0.179], ["Ir", "2e", 0.454, 0.25, 0.736], ["In", "2e", 0.0828, 0.25, 0.6544], ["In", "2e", 0.6475, 0.25, 0.4831], ["In", "2e", 0.6531, 0.25, 0.0895]], "relaxed_in": "r²SCAN", "starting_structure": "a calculated one from the Alexandria database"}, "values": {"unscreened_plasma_energy_of_free_electrons_eV": 3.93, "least_unscreened_plasma_energy_over_polarisations_eV": 3.04, "polarisation_of_plasmon_and_onset": "in the direction in which the crystal conducts best", "lowest_plasmon_eV": 11.74, "interband_onset_eV": null, "reflectance_percent": {"450 nm": 48, "550 nm": 55, "633 nm": 56, "650 nm": 57}, "permittivity_at_633_nm": {"ε1": -4.1, "ε2": 14}, "interband_ε2": {"0.5 eV": 77, "0.75 eV": 45, "1 eV": 37, "1.25 eV": 28, "1.5 eV": 19, "2 eV": 14, "3 eV": 9.7, "5 eV": 6.4}, "plasmonic_quality_−ε1/ε2_at_633_nm": 0.28, "colour_CIELAB": {"L*": 79, "a*": -1, "b*": 6, "C*": 6}, "sunlight_absorbed_by_an_opaque_piece_percent": 39, "daylight_through_a_10_nm_film_percent": 32, "width_of_hyperbolic_range_eV": 0.0, "absorption_of_a_small_sphere_in_water_um2_per_um3": {"400 to 700 nm": 22, "700 to 1350 nm": 5.6}, "mean_interband_ε2_from_800_to_2500_nm": 38}, "ground_state": {"method": "r²SCAN", "program": "dft", "energy_above_hull_meV_per_atom": 49, "magnetic_order": "none"}, "notes_on_the_results": {"notes": ["The free electrons' plasma energy is 3.93 eV (4.7 along b, 3.9 perpendicular to the bc plane and 3.0 along c). The plasmon is given for light polarised in the direction in which the crystal conducts best. With the transitions between bands, the lowest plasmon lies at 11.74 eV, where that polarisation's ε₁ rises through zero and ε₂, with the free electrons' part, is 0.70.", "For light polarised in the direction in which the crystal conducts best, the ε₂ of the transitions between bands is already over 1 at 0.3 eV, the lowest energy that is looked at, so no onset is given. A clear window, in which it stays under 1 just above the plasmon, is looked for only where the plasmon lies under 5 eV.", "At 633 nm, by axis, ε is −7.6 + 16i at 34° from c, −6.3 + 11i along b and 1.7 + 15i at 19° from a. Depending on the polarisation, the reflectance runs from 48 to 61%, a contrast of 13 points.", "The absorption of a small sphere of it in water has no strong, clear peak between 0.5 and 5 eV, but rises to 80 μm² per μm³ by 5 eV. The sphere's plasmon needs ε₁ near −3.5 and a small ε₂.", "From 3.12 eV to 3.87 eV, ε₁ is negative for one polarisation and positive for another, and that is the widest of several such stretches. But to count as hyperbolic it has to be larger in size than ε₂ in both, and no such range is 0.05 eV wide. Within that stretch it comes nearest at 3.64 eV, where ε is −2.9 + 7.5i at 37° from a and 0.86 + 9.1i at 21° from c.", "The remaining notes are on the crystal's structure and ground state.", "Another structure of this formula, one from Alexandria in space group Pnma, lies 30 meV per atom below the crystal."]}, "run_times": {"this_property": ["r²SCAN single point with independent-particle optics (10 atoms, 240 k-points, 120-point k-mesh for the optics, 158 bands, k·p interpolation between the k-points): 29 s on 16 vCPUs (AMD EPYC)."]}}